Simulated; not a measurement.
{"formula": "NaBaBO3", "space_group": "C2/m", "property": "band gap under pressure", "method": {"name": "r²SCAN, from cells of slightly less and more volume with the shape and atoms relaxed, at 0 K", "program": "dft", "known_error": "In our tests of r²SCAN on nine mostly stiff crystals without moments, the gap's dE/d ln V was on average 1.0 eV from the measured one and its dE/dP 7 meV per GPa, though a soft crystal's error per GPa can be many times that."}, "notes": ["The remaining notes are on the crystal's structure and ground state.", "The gap in r²SCAN is typically 20 to 30% too narrow, by our tests."], "structure": {"cell": {"a": 9.569, "b": 5.561, "c": 6.155, "beta": 99.03}, "sites": [["Na", "2a", 0, 0, 0], ["Na", "2c", 0, 0, 0.5], ["Ba", "4i", 0.3336, 0, 0.2571], ["B", "4i", 0.332, 0, 0.7485], ["O", "4i", 0.2016, 0, 0.8198], ["O", "8j", 0.1024, 0.2857, 0.2896]], "relaxed_in": "r²SCAN", "starting_structure": "a measured one from the Crystallography Open Database"}, "values": {"gap_slope_with_pressure_meV_per_GPa": 71.9, "gap_slope_with_log_volume_eV": -5.02, "least_direct_gap_slope_with_log_volume_eV": -5.02, "hydrostatic_bulk_modulus_GPa": 69.8}, "ground_state": {"method": "r²SCAN", "program": "dft", "energy_above_hull_meV_per_atom": 0, "band_gap_eV": 4.47, "magnetic_order": "none"}, "notes_on_the_results": {"notes": ["With 2% less and more volume (steps of 0.02 in ln V), and the shape and atoms relaxed, the pressure changes by +1.47 and −1.33 GPa, which is a bulk modulus of 69.8 GPa. Each 1% of volume changes a by 0.23%, b by 0.24% and c by 0.51%, and the angles too.", "The r²SCAN gap changes by +100 meV when squeezed and by −101 meV when stretched, so dE/d ln V is −5.02 eV and dE/dP is 71.9 meV per GPa.", "The gap stays direct, so the least direct gap has nearly the same slope."]}, "run_times": {"this_property": ["r²SCAN relaxation in a fixed cell (12 atoms, 245 k-points, 2 steps): 3 s on one H100 GPU.", "r²SCAN relaxation in a fixed cell, 5 runs (12 atoms, 245 k-points): from 7 s (1 step) to 30 s (5 steps) on 16 vCPUs, summing to 69 s.", "r²SCAN relaxation in a fixed cell (12 atoms, 245 k-points, 5 steps): 25 s on 4 vCPUs (Intel Xeon 6975P-C).", "r²SCAN single point with band energies, 3 runs (12 atoms): from 21 s (48 k-points, bands at 60 k-points) to 25 s (48 k-points, bands at 76 k-points) on 4 vCPUs (AMD EPYC), summing to 69 s.", "Together these used 25 vCPU-minutes and 3 s of an H100."]}}